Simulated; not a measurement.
{"material": "amorphous ScYO₃ on GaAs", "family": "amorphous insulators on silicon, germanium and other cubic channels", "design": {"channel": "GaAs", "host": "Y", "guest": "Sc", "share": 0.5, "nitrogen": 0}, "what": "one cell of amorphous ScYO₃", "formula": "Sc20Y20O60", "method": "Quenched from the melt with the learned potential PET-MAD, which also gave the vibrations, and relaxed with its cell in r²SCAN (our DFT code). The gap with vibrations is from one snapshot, so its difference from the gap at rest is noisy. A gap is at Γ. It passes over one filled level for every 20 anions, and up to as many empty ones that are spread over fewer than ten atoms. The optical permittivity is from r²SCAN in VASP.", "check_against_measurements": {"summary": "This method failed its check, against internal photoemission from one group on 12 channels and photoemission from seven groups on silicon. Between channels, a change in the insulator's conduction edge over the channel's valence edge was 0.68 eV off (root mean square), where 0.5 was allowed and predicting no change gives 0.70. A change of insulator was 0.69 eV off for electrons, against 0.64, and 0.87 for holes, against 0.92. Without silica, both were about twice as far off as predicting no change. Against internal photoemission, the conduction edges of insulators other than silica lay 0.5 eV too low on silicon, on average, and 0.5 eV too high on germanium. Barriers for holes were 0.7 eV too high on average, and Al₂O₃'s and HfO₂'s on silicon 0.9 to 2.3 eV too high. Nine of the alloy channels weren't compared, SiGe among them. The channel's gap, which the barrier for electrons subtracts, is unchecked, as are the density, the permittivity and the bonds.", "properties": {}}, "caveats": ["By our own rule, a cell is partly crystallised if its cations' strongest Bragg peak is over half a perfect crystal's. Glassy ones have 0.15 to 0.4 of it, and some lie between.", "The hybrid's gaps of these glasses can miss those of real films by about 2 eV either way. Silica's is 9.9 eV against a measured 8.9 (Afanas'ev and Stesmans, 2000)."], "quench_ps": 13.8, "partly_crystallised": true, "density_g_cm3": 4.362, "optical_permittivity_zz": 3.934, "gap_ev": {"r2scan": 3.86, "hse06": 4.881, "dielectric_dependent_pbe0": 5.659, "dielectric_dependent_pbe0_with_vibrations": 5.514}, "cations": {"Sc": {"anions_around": 5.5, "median_bond_angstrom": 2.094}, "Y": {"anions_around": 6.25, "median_bond_angstrom": 2.289}}, "largest_force_left_ev_angstrom": 0.035, "structure_from_learned_potential": {"lattice_angstrom": [[11.154, 0.0, 0.0], [0.0, 11.154, 0.0], [0.0, 0.0, 11.154]], "sites_fractional": [["Sc", 0.9856, 0.4403, 0.6494], ["O", 0.2167, 0.8763, 0.1923], ["O", 0.0255, 0.7333, 0.3598], ["Y", 0.0202, 0.3712, 0.3106], ["Sc", 0.17, 0.0292, 0.2958], ["Y", 0.6138, 0.8258, 0.4717], ["Y", 0.3997, 0.3467, 0.9362], ["Sc", 0.7914, 0.674, 0.6927], ["O", 0.9439, 0.5441, 0.0302], ["O", 0.9685, 0.2854, 0.1413], ["O", 0.6919, 0.5229, 0.1006], ["Sc", 0.2089, 0.8102, 0.0178], ["O", 0.4577, 0.9861, 0.2402], ["Y", 0.3355, 0.8828, 0.5827], ["O", 0.4572, 0.7242, 0.5202], ["Y", 0.5601, 0.3731, 0.1999], ["Sc", 0.2905, 0.5112, 0.1692], ["O", 0.6511, 0.785, 0.9724], ["Sc", 0.13, 0.2294, 0.0395], ["Y", 0.1833, 0.6408, 0.4392], ["O", 0.8878, 0.7972, 0.8033], ["O", 0.7316, 0.5796, 0.8334], ["Y", 0.3693, 0.5786, 0.6993], ["O", 0.1399, 0.5169, 0.2726], ["Y", 0.9042, 0.8812, 0.4055], ["Sc", 0.9293, 0.1998, 0.8208], ["O", 0.4466, 0.488, 0.0702], ["O", 0.6951, 0.8251, 0.6519], ["Y", 0.8147, 0.1529, 0.2552], ["Sc", 0.2009, 0.0239, 0.8421], ["Sc", 0.9656, 0.9719, 0.0816], ["O", 0.895, 0.2819, 0.6628], ["Y", 0.6541, 0.8874, 0.1419], ["O", 0.2205, 0.3856, 0.0556], ["Sc", 0.3862, 0.8082, 0.222], ["Sc", 0.5541, 0.0738, 0.3631], ["O", 0.5107, 0.4729, 0.8154], ["Sc", 0.663, 0.3859, 0.7792], ["O", 0.3758, 0.9935, 0.7406], ["O", 0.4101, 0.7669, 0.0546], ["Sc", 0.8232, 0.9389, 0.7084], ["O", 0.2709, 0.1935, 0.8999], ["O", 0.7071, 0.981, 0.3379], ["O", 0.566, 0.7461, 0.2749], ["O", 0.0545, 0.3231, 0.8692], ["Y", 0.0132, 0.1664, 0.542], ["Y", 0.8326, 0.7026, 0.9681], ["O", 0.8988, 0.0032, 0.5571], ["O", 0.3455, 0.2438, 0.6232], ["O", 0.7699, 0.7296, 0.4104], ["O", 0.7235, 0.2728, 0.132], ["O", 0.6276, 0.2323, 0.3503], ["Y", 0.1139, 0.5028, 0.9268], ["O", 0.0431, 0.0806, 0.9633], ["O", 0.62, 0.3084, 0.622], ["Y", 0.6748, 0.1549, 0.9746], ["Sc", 0.9041, 0.6143, 0.4531], ["O", 0.8826, 0.2616, 0.4072], ["O", 0.8143, 0.7557, 0.1647], ["O", 0.5108, 0.0031, 0.5202], ["O", 0.3318, 0.512, 0.5157], ["O", 0.9837, 0.0118, 0.2672], ["O", 0.7908, 0.0724, 0.8192], ["O", 0.5514, 0.0095, 0.0156], ["O", 0.5544, 0.2378, 0.8414], ["O", 0.2648, 0.4469, 0.8033], ["Y", 0.7255, 0.3633, 0.4762], ["O", 0.9383, 0.7464, 0.5832], ["Sc", 0.4566, 0.5749, 0.3966], ["Sc", 0.8327, 0.4001, 0.0582], ["O", 0.1896, 0.6333, 0.0587], ["Sc", 0.7182, 0.6259, 0.2541], ["O", 0.0921, 0.1201, 0.7232], ["Sc", 0.0611, 0.7464, 0.72], ["O", 0.1571, 0.847, 0.8362], ["O", 0.2193, 0.9566, 0.4515], ["O", 0.1234, 0.3324, 0.5979], ["Y", 0.2804, 0.3291, 0.4637], ["O", 0.6213, 0.4992, 0.3626], ["O", 0.4436, 0.7123, 0.8099], ["Y", 0.499, 0.1519, 0.6735], ["O", 0.7954, 0.0271, 0.0944], ["O", 0.7923, 0.3154, 0.9012], ["O", 0.4796, 0.2345, 0.084], ["O", 0.39, 0.4134, 0.3062], ["Y", 0.5484, 0.6145, 0.9551], ["O", 0.3296, 0.656, 0.2996], ["O", 0.0156, 0.8077, 0.0427], ["Sc", 0.2019, 0.2774, 0.7469], ["O", 0.2275, 0.1348, 0.16], ["O", 0.0202, 0.5783, 0.7654], ["Sc", 0.3881, 0.0816, 0.0918], ["O", 0.0432, 0.5092, 0.4902], ["O", 0.8142, 0.5173, 0.587], ["O", 0.3075, 0.9644, 0.9768], ["Y", 0.4688, 0.883, 0.8913], ["O", 0.2175, 0.7197, 0.6223], ["O", 0.8763, 0.5232, 0.2927], ["Y", 0.0202, 0.6574, 0.1795], ["O", 0.1367, 0.2146, 0.3842]]}, "structure_after_r2scan": {"lattice_angstrom": [[11.069, 0.139, 0.044], [0.139, 11.091, -0.018], [0.044, -0.018, 11.28]], "sites_fractional": [["Sc", 0.9841, 0.4421, 0.6498], ["O", 0.2138, 0.8791, 0.1896], ["O", 0.0228, 0.7342, 0.3599], ["Y", 0.0212, 0.3703, 0.3093], ["Sc", 0.169, 0.0313, 0.2953], ["Y", 0.6104, 0.8271, 0.4704], ["Y", 0.4013, 0.3459, 0.9365], ["Sc", 0.7893, 0.6755, 0.6942], ["O", 0.9448, 0.5431, 0.0316], ["O", 0.9704, 0.2861, 0.1413], ["O", 0.6913, 0.5219, 0.1023], ["Sc", 0.2093, 0.8086, 0.0171], ["O", 0.4574, 0.9884, 0.2379], ["Y", 0.3314, 0.8834, 0.5839], ["O", 0.4557, 0.7248, 0.5194], ["Y", 0.5607, 0.3734, 0.1992], ["Sc", 0.2899, 0.5106, 0.1694], ["O", 0.65, 0.7831, 0.9738], ["Sc", 0.1297, 0.2311, 0.0378], ["Y", 0.1817, 0.6427, 0.4394], ["O", 0.8857, 0.7974, 0.8017], ["O", 0.7343, 0.5802, 0.8338], ["Y", 0.3707, 0.5762, 0.7007], ["O", 0.1393, 0.5167, 0.2732], ["Y", 0.9017, 0.8849, 0.4064], ["Sc", 0.932, 0.198, 0.8204], ["O", 0.4472, 0.4861, 0.0703], ["O", 0.6924, 0.83, 0.65], ["Y", 0.8134, 0.1536, 0.2571], ["Sc", 0.2003, 0.0225, 0.844], ["Sc", 0.9692, 0.9749, 0.0841], ["O", 0.8937, 0.2844, 0.6649], ["Y", 0.6536, 0.8873, 0.142], ["O", 0.2215, 0.3857, 0.0545], ["Sc", 0.3853, 0.8086, 0.2206], ["Sc", 0.5516, 0.0763, 0.361], ["O", 0.5132, 0.4709, 0.8173], ["Sc", 0.6654, 0.3782, 0.7783], ["O", 0.377, 0.9922, 0.741], ["O", 0.4109, 0.7644, 0.0554], ["Sc", 0.8238, 0.9396, 0.7051], ["O", 0.2729, 0.1919, 0.9006], ["O", 0.7063, 0.9814, 0.3372], ["O", 0.5646, 0.7478, 0.2756], ["O", 0.0548, 0.3236, 0.8706], ["Y", 0.0156, 0.1669, 0.543], ["Y", 0.834, 0.7034, 0.9664], ["O", 0.8992, 0.007, 0.557], ["O", 0.348, 0.244, 0.6242], ["O", 0.7694, 0.7325, 0.4081], ["O", 0.7255, 0.2722, 0.1313], ["O", 0.6291, 0.2329, 0.3493], ["Y", 0.1145, 0.5035, 0.927], ["O", 0.0434, 0.0815, 0.9624], ["O", 0.6208, 0.3048, 0.6215], ["Y", 0.6758, 0.1531, 0.9762], ["Sc", 0.9031, 0.6159, 0.4536], ["O", 0.884, 0.2621, 0.4069], ["O", 0.8135, 0.7524, 0.1635], ["O", 0.5064, 0.0056, 0.5156], ["O", 0.3332, 0.5131, 0.517], ["O", 0.9827, 0.0139, 0.2683], ["O", 0.7929, 0.0727, 0.8176], ["O", 0.5519, 0.0078, 0.0129], ["O", 0.5568, 0.235, 0.8395], ["O", 0.2666, 0.445, 0.8037], ["Y", 0.7245, 0.3636, 0.477], ["O", 0.9363, 0.7483, 0.5837], ["Sc", 0.4551, 0.5752, 0.3967], ["Sc", 0.8336, 0.3987, 0.0568], ["O", 0.1896, 0.6324, 0.0596], ["Sc", 0.7182, 0.6247, 0.2545], ["O", 0.0932, 0.1199, 0.7238], ["Sc", 0.0602, 0.7466, 0.7198], ["O", 0.1566, 0.8452, 0.837], ["O", 0.2156, 0.9566, 0.4508], ["O", 0.124, 0.3311, 0.6011], ["Y", 0.2803, 0.331, 0.4669], ["O", 0.6216, 0.4994, 0.3624], ["O", 0.4409, 0.7096, 0.8117], ["Y", 0.5018, 0.1475, 0.6739], ["O", 0.7955, 0.0256, 0.0959], ["O", 0.7927, 0.313, 0.9029], ["O", 0.4832, 0.2332, 0.0829], ["O", 0.3895, 0.4127, 0.3072], ["Y", 0.5495, 0.6119, 0.957], ["O", 0.3279, 0.6576, 0.2993], ["O", 0.0138, 0.8088, 0.0423], ["Sc", 0.2045, 0.2766, 0.7481], ["O", 0.2251, 0.1358, 0.1586], ["O", 0.0214, 0.5787, 0.765], ["Sc", 0.3883, 0.0819, 0.0888], ["O", 0.0453, 0.5083, 0.4902], ["O", 0.8124, 0.5202, 0.5855], ["O", 0.3069, 0.9626, 0.9767], ["Y", 0.4707, 0.8809, 0.8905], ["O", 0.2162, 0.7212, 0.6206], ["O", 0.8771, 0.5243, 0.2944], ["Y", 0.0173, 0.6584, 0.1801], ["O", 0.1402, 0.2145, 0.3865]]}, "run_times": ["r²SCAN and HSE06 on the channel's crystal in our DFT code (8 atoms): 46 s on 16 vCPUs (Intel Xeon).", "melt, quench and vibrations of the glass with PET-MAD, 6 runs (100 atoms): 1,968 to 2,043 s each on 4 vCPUs (AMD EPYC).", "r²SCAN relaxation of the glass in our DFT code, 6 runs (100 atoms): 74 to 296 s each on 16 vCPUs (AMD EPYC).", "levels of the glass in our DFT code, once with HSE06 and twice with dielectric-dependent PBE0, 6 runs (100 atoms): 212 to 437 s each on 16 vCPUs (AMD EPYC, Intel Xeon).", "melt and quench of the insulator on the channel with PET-MAD, 10 runs (230 atoms): 537 to 1,473 s each on 16 vCPUs (AMD EPYC, Intel Xeon).", "r²SCAN relaxation of the stack in our DFT code, 10 runs (230 atoms): 190 to 780 s each on 16 vCPUs (AMD EPYC, Intel Xeon)."]}